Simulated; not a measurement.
{"material": "amorphous SiO₂/largely crystalline HfO₂ with an oxide layer of 75% Al and 25% Te", "family": "dipole layers between amorphous silica and largely crystalline hafnia", "design": {"dopant": "Al", "codopant": "Te", "share": 25}, "added_cations_1e14_per_cm2": {"Al": 5.44, "Te": 1.81}, "method": "Learned potentials made this structure. NEP89 quenched the two films, and PET-MAD relaxed them, and then, with every mass set to 25 u, melted the middle of the stack at 5000 K, held it at 3200 K for 4.5 ps, cooled it to 1400 K in 9 ps and then to 100 K, and relaxed it. r²SCAN at 500 eV (PAW, Γ point, dipole correction) then relaxed it for up to 12 steps, towards 0.12 eV/Å. Atoms tagged 0 stayed where the potentials put them, and those tagged 2 moved as one body. The undoped stacks' and crystalline oxides' values were calculated beforehand in the DFT code, with the same PAW files. A threshold shift is the vacuum step of a blank, which is the same stack with a layer of HfO₂, less this stack's.", "check_against_measurements": "This method missed its check: for six elements, differences between mean shifts were 0.32 V off, where 0.25 was allowed and predicting no change gives 0.44. That supports a large change's direction, and not its size. The other quantities are unchecked. Measured with Al alone, in other stacks: +40 mV for each 10¹⁴/cm² (Suarez-Segovia et al., IEEE Electron Device Letters), and +0.12 V for 0.56 nm of its oxide (Zheng et al., IEEE Transactions on Electron Devices, 2022). No measured shift was compared for Te.", "limits": "There is no silicon channel, gate metal or fixed charge, and the layer was put at the interface by hand. The potentials have no explicit long-range electrostatics. PET-MAD's energies favour large dipoles more than r²SCAN's do, so it probably exaggerates differences between layers. The slab's free faces can set its gap. The melt's height is fixed by an assumed volume for each oxide, which the added thickness mostly repeats.", "note": "This is one small glass. Its step scatters from glass to glass by 0.6 to 1.2 V, depending on the layer, so only the mean of many is a prediction. A state's shares are as the DFT code divides it among the atoms, and another division would give other shares.", "zero_of_the_shifts": "The blank only adds HfO₂ to HfO₂, which should shift nothing, yet its vacuum step lies 0.26 ± 0.05 V from that of the stack with no layer, for an unknown cause. So the zero of these shifts is unsure by about that much, and those from the blank were mostly more negative than the measured ones. This layer's mean shift is negative from the blank and positive from the stack with no layer, so the calculation doesn't show which way it moves a threshold.", "threshold_shift_of_all_cells_V": {"mean": -0.056, "standard_error": 0.079, "cells": 127, "mean_from_the_stack_with_no_layer": 0.21}, "r2SCAN": {"vacuum_step_hafnia_less_silica_eV": -1.796, "slab_gap_eV": 3.555, "highest_filled_state_shares": {"O": 0.95, "Si": 0.0, "Hf": 0.05, "Al": 0.0, "Te": 0.0}, "lowest_empty_state_shares": {"O": 0.44, "Si": 0.0, "Hf": 0.06, "Al": 0.01, "Te": 0.48}, "threshold_shift_V": 0.204, "largest_force_left_eV_per_angstrom": 0.674, "dopants": {"Al": {"effective_coordination_number": 4.33, "oxygen_bond_angstrom": 1.791, "share_of_its_oxygens_on_Si": 0.36, "share_of_its_oxygens_on_Hf": 0.68}, "Te": {"effective_coordination_number": 2.97, "oxygen_bond_angstrom": 1.886, "share_of_its_oxygens_on_Si": 0.17, "share_of_its_oxygens_on_Hf": 0.5}}, "Si_O_Si_bridges": 42, "oxygens_on_one_Si": 12, "O_O_bonds": 0}, "structure_from_the_learned_potentials": {"cell_angstrom": [10.5, 10.5, 29.0], "elements": "O O O Si O Si O Si O O O Si Si O Si O Si O O Si O O O Si Si O O O Si Si O Si O Si O Si O Si O Si O O Si O Si O O O O Si O O O O O O O O O O Si O Si O Si O O O O O Si O O O O O Hf O Hf Hf Hf Hf O O O O Hf O O Hf O O Hf O O Hf O O Hf O O O Hf O O O O Hf O Hf Hf O O O Hf O Hf O Hf O Hf O O Hf O O O O O O O O O O Hf Hf O Hf O Hf O O Hf O O O O Al Al O O O O Te O O O O Te Al Al Al Al O O", "tags": "000101100101110000010110110111000110101010011011010010101100001101010001111121112211212122222212221121112121221222111212111222212112112122122112111111111111111111111", "positions_angstrom": [[5.747, 2.725, 7.786], [1.735, 3.892, 5.817], [0.318, 4.396, 7.964], [6.053, 3.31, 9.258], [6.294, 5.914, 7.646], [3.497, 4.241, 10.676], [2.034, 4.047, 9.959], [0.259, 4.372, 6.337], [9.318, 0.576, 5.556], [8.534, 4.911, 12.414], [5.131, 6.697, 5.55], [10.37, 8.566, 11.79], [0.832, 4.981, 9.39], [8.674, 2.014, 12.528], [8.843, 1.992, 6.216], [10.344, 5.91, 5.933], [7.461, 5.685, 8.748], [9.013, 8.357, 6.196], [1.593, 8.544, 7.92], [5.438, 9.312, 11.779], [6.5, 4.325, 5.595], [5.537, 8.953, 10.17], [0.679, 1.802, 12.612], [5.953, 2.95, 6.197], [1.614, 7.988, 9.412], [6.741, 9.526, 12.757], [3.918, 0.04, 8.783], [10.08, 5.212, 10.39], [5.809, 3.737, 13.88], [4.25, 8.959, 9.158], [9.634, 3.344, 5.726], [9.035, 6.769, 6.398], [1.346, 0.962, 8.588], [0.948, 2.877, 13.791], [1.785, 4.196, 13.375], [6.416, 5.857, 6.017], [0.419, 8.628, 10.279], [2.049, 9.017, 6.437], [6.07, 2.13, 10.378], [10.226, 0.905, 8.619], [7.604, 6.307, 10.25], [4.352, 7.884, 7.889], [3.193, 3.701, 6.545], [1.518, 6.42, 9.209], [8.874, 5.921, 11.243], [0.735, 9.336, 5.58], [3.015, 8.435, 10.078], [3.739, 2.803, 11.459], [9.304, 1.963, 7.785], [5.055, 1.862, 11.643], [8.743, 6.346, 7.97], [9.842, 10.011, 7.892], [7.276, 3.75, 14.598], [4.4, 3.028, 5.632], [9.307, 7.37, 11.888], [3.531, 5.275, 7.026], [4.816, 4.306, 9.667], [7.338, 1.61, 17.97], [7.236, 1.981, 5.881], [2.794, 10.474, 6.545], [9.833, 9.723, 6.292], [7.792, 6.409, 5.442], [9.841, 1.151, 11.84], [5.763, 2.356, 13.019], [3.943, 6.858, 6.653], [9.867, 1.151, 10.208], [7.516, 4.09, 9.065], [1.167, 8.192, 12.775], [2.828, 7.73, 5.839], [3.059, 2.506, 7.668], [2.815, 0.906, 7.897], [4.746, 8.075, 12.594], [2.648, 0.134, 16.632], [4.735, 3.653, 15.107], [2.509, 5.696, 19.092], [2.272, 8.188, 19.825], [0.447, 5.607, 23.127], [8.803, 5.219, 19.721], [6.882, 5.802, 16.507], [0.489, 2.148, 19.346], [2.198, 8.271, 22.023], [7.446, 5.607, 23.127], [10.062, 3.455, 14.552], [1.99, 7.871, 15.665], [7.447, 6.86, 21.544], [7.884, 9.663, 16.051], [9.196, 8.27, 22.026], [5.64, 2.895, 19.811], [7.444, 4.136, 21.74], [5.693, 3.02, 22.029], [0.445, 9.386, 21.74], [9.194, 4.459, 23.555], [7.447, 0.355, 23.133], [7.444, 1.609, 21.552], [9.856, 10.046, 12.24], [0.446, 0.354, 23.134], [5.7, 9.708, 23.555], [2.196, 4.457, 23.557], [3.935, 7.103, 19.115], [9.142, 2.634, 19.91], [7.449, 9.388, 21.736], [5.701, 7.809, 19.854], [7.479, 6.837, 19.493], [3.144, 2.771, 17.634], [5.691, 1.652, 23.506], [10.473, 6.53, 17.644], [2.194, 6.9, 23.495], [0.092, 6.089, 19.597], [5.696, 6.902, 23.497], [3.945, 5.607, 23.125], [2.976, 4.504, 14.913], [3.942, 4.134, 21.737], [9.194, 9.706, 23.558], [9.197, 1.65, 23.506], [10.07, 4.704, 16.559], [9.283, 7.747, 19.864], [6.411, 8.978, 14.632], [2.193, 1.647, 23.508], [9.406, 8.029, 16.661], [5.693, 4.462, 23.551], [3.958, 1.803, 19.39], [3.639, 6.324, 14.438], [1.985, 0.639, 19.384], [2.194, 3.017, 22.032], [0.446, 6.859, 21.542], [3.946, 6.86, 21.542], [2.198, 9.705, 23.553], [4.568, 8.946, 15.421], [9.198, 6.9, 23.499], [0.04, 9.272, 17.703], [0.455, 1.85, 17.382], [0.446, 1.607, 21.55], [3.586, 8.498, 17.654], [6.492, 5.272, 18.589], [9.194, 3.019, 22.031], [1.857, 9.504, 18.323], [3.943, 1.608, 21.55], [5.699, 8.271, 22.023], [4.714, 6.352, 17.03], [3.948, 0.354, 23.133], [3.95, 9.387, 21.739], [8.25, 4.086, 17.195], [7.51, 3.486, 19.044], [0.446, 4.134, 21.74], [1.748, 4.708, 16.464], [5.768, 0.501, 15.812], [10.079, 8.751, 14.892], [3.766, 7.43, 15.933], [8.602, 3.535, 13.421], [4.663, 0.336, 18.392], [1.956, 2.322, 14.964], [5.564, 5.055, 13.018], [4.679, 0.282, 11.81], [7.532, 1.115, 16.202], [8.958, 6.105, 15.733], [6.602, 7.112, 15.0], [7.622, 7.404, 17.529], [3.457, 5.597, 11.528], [1.348, 9.134, 14.436], [4.412, 6.354, 12.762], [2.025, 1.765, 16.613], [2.21, 4.222, 18.233], [4.376, 10.126, 16.81], [0.408, 4.177, 18.562], [2.239, 3.101, 19.912]]}, "structure_after_r2SCAN": {"cell_angstrom": [10.5, 10.5, 29.0], "elements": "O O O Si O Si O Si O O O Si Si O Si O Si O O Si O O O Si Si O O O Si Si O Si O Si O Si O Si O Si O O Si O Si O O O O Si O O O O O O O O O O Si O Si O Si O O O O O Si O O O O O Hf O Hf Hf Hf Hf O O O O Hf O O Hf O O Hf O O Hf O O Hf O O O Hf O O O O Hf O Hf Hf O O O Hf O Hf O Hf O Hf O O Hf O O O O O O O O O O Hf Hf O Hf O Hf O O Hf O O O O Al Al O O O O Te O O O O Te Al Al Al Al O O", "tags": "000101100101110000010110110111000110101010011011010010101100001101010001111121112211212122222212221121112121221222111212111222212112112122122112111111111111111111111", "positions_angstrom": [[5.747, 2.725, 7.786], [1.735, 3.892, 5.817], [0.318, 4.396, 7.964], [6.05, 3.302, 9.261], [6.294, 5.914, 7.646], [3.445, 4.176, 10.61], [1.982, 3.962, 9.905], [0.259, 4.372, 6.337], [9.318, 0.576, 5.556], [8.564, 4.871, 12.309], [5.131, 6.697, 5.55], [10.365, 8.529, 11.746], [0.852, 4.984, 9.362], [8.666, 1.923, 12.442], [8.843, 1.992, 6.216], [10.344, 5.91, 5.933], [7.461, 5.685, 8.748], [9.013, 8.357, 6.196], [1.593, 8.544, 7.92], [5.429, 9.225, 11.72], [6.5, 4.325, 5.595], [5.548, 8.875, 10.126], [0.73, 1.831, 12.426], [5.953, 2.95, 6.197], [1.646, 7.952, 9.391], [6.71, 9.394, 12.706], [3.918, 0.04, 8.783], [10.11, 5.288, 10.344], [5.778, 3.648, 13.719], [4.246, 8.955, 9.14], [9.634, 3.344, 5.726], [9.035, 6.769, 6.398], [1.346, 0.962, 8.588], [1.098, 2.793, 13.683], [1.999, 4.113, 13.517], [6.416, 5.857, 6.017], [0.432, 8.554, 10.255], [2.049, 9.017, 6.437], [6.058, 2.122, 10.394], [10.226, 0.905, 8.619], [7.587, 6.318, 10.238], [4.352, 7.884, 7.889], [3.193, 3.701, 6.545], [1.602, 6.386, 9.159], [8.88, 5.937, 11.19], [0.735, 9.336, 5.58], [3.022, 8.435, 10.078], [3.67, 2.711, 11.355], [9.304, 1.963, 7.785], [4.973, 1.77, 11.583], [8.743, 6.346, 7.97], [9.842, 10.011, 7.892], [7.291, 3.678, 14.319], [4.4, 3.028, 5.632], [9.274, 7.373, 11.859], [3.531, 5.275, 7.026], [4.796, 4.276, 9.652], [7.056, 1.155, 17.64], [7.236, 1.981, 5.881], [2.794, 10.474, 6.545], [9.833, 9.723, 6.292], [7.792, 6.409, 5.442], [9.873, 1.11, 11.788], [5.571, 2.197, 13.049], [3.943, 6.858, 6.653], [9.842, 1.081, 10.179], [7.516, 4.09, 9.065], [1.115, 8.2, 12.808], [2.828, 7.73, 5.839], [3.059, 2.506, 7.668], [2.815, 0.906, 7.897], [4.76, 7.938, 12.582], [2.438, -0.222, 16.442], [5.042, 3.815, 15.202], [1.93, 5.184, 19.136], [1.78, 7.727, 19.534], [0.006, 5.095, 22.835], [8.337, 4.692, 19.41], [6.857, 5.11, 16.05], [0.071, 1.624, 19.031], [1.757, 7.759, 21.73], [7.005, 5.096, 22.835], [10.126, 3.304, 14.361], [1.585, 7.737, 15.608], [7.007, 6.348, 21.251], [7.445, 9.242, 15.886], [8.756, 7.759, 21.733], [5.262, 2.457, 19.543], [7.004, 3.624, 21.447], [5.253, 2.508, 21.737], [0.005, 8.874, 21.447], [8.754, 3.948, 23.262], [7.007, -0.157, 22.841], [7.004, 1.097, 21.259], [9.894, 10.016, 12.236], [0.006, -0.158, 22.841], [5.26, 9.196, 23.262], [1.756, 3.945, 23.264], [3.387, 6.581, 18.904], [8.737, 2.112, 19.616], [7.008, 8.876, 21.444], [5.229, 7.179, 19.546], [7.029, 6.284, 19.148], [2.946, 2.429, 17.438], [5.25, 1.14, 23.213], [10.202, 6.101, 17.444], [1.754, 6.388, 23.202], [-0.322, 5.569, 19.361], [5.255, 6.39, 23.205], [3.504, 5.095, 22.833], [3.069, 4.386, 15.22], [3.502, 3.622, 21.445], [8.754, 9.194, 23.265], [8.757, 1.138, 23.213], [9.907, 4.21, 16.361], [8.814, 7.232, 19.562], [6.112, 8.435, 14.393], [1.753, 1.135, 23.216], [9.039, 7.544, 16.516], [5.253, 3.95, 23.259], [3.628, 1.328, 19.14], [3.442, 6.16, 14.346], [1.609, 0.153, 19.073], [1.753, 2.505, 21.74], [0.005, 6.347, 21.25], [3.506, 6.348, 21.25], [1.758, 9.193, 23.26], [4.385, 8.49, 15.39], [8.758, 6.388, 23.207], [-0.343, 8.945, 17.385], [0.236, 1.513, 17.038], [0.005, 1.095, 21.258], [3.307, 8.113, 17.526], [6.138, 4.721, 18.037], [8.754, 2.507, 21.739], [1.5, 9.045, 18.001], [3.502, 1.096, 21.258], [5.258, 7.759, 21.731], [3.556, 5.704, 16.88], [3.508, -0.158, 22.84], [3.51, 8.875, 21.446], [8.085, 3.513, 16.889], [7.144, 2.983, 18.7], [0.006, 3.622, 21.448], [1.459, 4.217, 16.407], [5.354, 0.242, 15.577], [9.592, 8.209, 14.669], [3.298, 7.174, 15.854], [8.677, 3.463, 13.244], [4.476, -0.098, 18.234], [2.014, 2.015, 14.783], [5.353, 4.856, 12.798], [4.643, 0.18, 11.723], [7.156, 0.667, 15.863], [8.803, 5.627, 15.493], [6.411, 6.596, 14.74], [7.295, 6.867, 17.229], [3.302, 5.576, 11.383], [0.762, 9.024, 14.505], [4.211, 6.204, 12.694], [1.857, 1.42, 16.387], [1.844, 3.749, 18.154], [4.151, 9.766, 16.646], [0.009, 3.676, 18.381], [1.822, 2.558, 19.634]]}, "run_times": ["melt and quench of 2 cells with the learned potential PET-MAD, 64 runs (165 atoms): 1,908 to 4,987 s each on 4 vCPUs (AMD EPYC, Intel Xeon).", "r²SCAN relaxation, 128 runs (165 atoms): 108 to 736 s each on 16 vCPUs (AMD EPYC, Intel Xeon).", "HSE06 single point, 4 runs (165 atoms): 373 to 729 s each on 16 vCPUs (AMD EPYC, Intel Xeon)."]}